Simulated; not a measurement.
{"material": "amorphous Ge₃₈Sb₁₉Se₄₃", "nominal_atomic_percent": {"Ge": 38.0, "Sb": 19.0, "Se": 43.0}, "how_its_cells_were_made": "A learned potential (a NEP) cooled 6 melts of about 100 atoms (starting temperature 1200 K) at 0.7 K/ps, under 0.3 GPa, and another, PET-MAD, annealed them. VASP, in r²SCAN+rVV10 without spin, then relaxed each glass's atoms and volume at 0 K. The melts were cooled under a load, which was chosen to bring six trial glasses near their measured densities. So fast a quench leaves more disorder than a real glass has, and the composition may really crystallise or unmix.", "cell": "Number 1 of 6. One cell's values scatter about the glass's.", "atoms_in_the_cell": {"Ge": 37, "Sb": 18, "Se": 42}, "structure": {"method": "A learned potential's quench, last relaxed in r²SCAN+rVV10 by our DFT code.", "cubic_cell_side_angstrom": 13.908, "positions_angstrom": {"Ge": [[0.77, 3.03, 9.82], [7.61, 7.81, 12.82], [6.62, 3.93, 4.18], [1.43, 10.46, 2.77], [12.88, 1.59, 1.92], [11.37, 3.03, 8.71], [1.67, 9.73, 8.64], [8.19, 8.02, 1.26], [9.37, 0.59, 0.08], [13.14, 8.8, 11.79], [1.58, 13.32, 8.71], [7.39, 10.16, 2.14], [0.92, 6.87, 11.49], [9.75, 4.33, 5.72], [6.79, 3.41, 0.69], [9.68, 12.43, 12.75], [7.26, 6.42, 2.91], [3.34, 11.6, 8.05], [2.67, 6.41, 9.76], [8.82, 4.56, 1.81], [7.12, 12.63, 8.89], [4.33, 9.85, 0.13], [10.42, 11.64, 7.31], [6.97, 1.04, 0.13], [2.15, 1.76, 4.56], [4.01, 1.69, 2.92], [1.91, 6.84, 7.36], [13.44, 12.74, 5.86], [9.42, 11.29, 1.15], [11.98, 10.9, 10.41], [8.93, 13.33, 10.49], [6.73, 6.59, 6.6], [0.14, 10.47, 6.75], [11.39, 1.97, 13.9], [4.55, 6.85, 5.4], [5.01, 0.26, 6.18], [10.67, 8.07, 1.12]], "Sb": [[4.62, 8.17, 10.3], [8.66, 7.58, 4.93], [6.7, 6.49, 9.3], [11.77, 8.41, 4.48], [12.79, 6.42, 8.15], [1.36, 13.09, 3.9], [9.36, 6.14, 11.64], [2.16, 3.77, 12.78], [12.7, 0.99, 11.69], [4.97, 7.38, 13.09], [6.59, 2.64, 10.56], [4.19, 9.92, 2.79], [9.06, 8.16, 9.65], [0.6, 3.91, 3.99], [1.59, 0.8, 12.66], [6.06, 12.87, 1.68], [4.54, 7.07, 2.73], [0.64, 9.17, 0.25]], "Se": [[3.79, 8.53, 6.94], [0.63, 9.1, 4.73], [1.84, 6.84, 13.72], [3.11, 5.08, 6.08], [11.14, 12.54, 5.24], [2.77, 0.65, 10.33], [8.17, 10.91, 7.57], [13.65, 13.25, 1.91], [8.01, 10.06, 4.47], [6.01, 1.07, 4.16], [12.07, 6.74, 2.51], [9.61, 13.42, 2.24], [9.12, 1.84, 10.81], [12.13, 12.43, 12.6], [2.35, 10.68, 12.94], [7.29, 4.23, 6.62], [11.88, 9.68, 7.63], [8.1, 9.78, 11.47], [13.75, 4.62, 11.67], [12.51, 6.2, 5.61], [10.88, 13.24, 9.04], [11.55, 7.21, 12.88], [8.83, 2.89, 3.6], [6.82, 0.73, 7.63], [13.69, 0.52, 7.59], [10.82, 4.21, 0.31], [6.51, 4.43, 12.44], [11.57, 10.23, 1.59], [5.86, 11.56, 13.31], [3.12, 4.04, 10.21], [5.75, 0.68, 12.01], [0.89, 3.01, 1.5], [0.54, 11.52, 10.09], [3.55, 13.75, 1.5], [10.3, 2.16, 6.75], [3.18, 1.63, 6.74], [12.39, 2.36, 4.12], [10.39, 5.33, 8.48], [5.13, 11.63, 9.7], [0.0, 4.13, 7.7], [4.49, 3.66, 1.62], [4.37, 11.9, 5.9]]}}, "density": {"method": "The volume that VASP's r²SCAN+rVV10 gave after the learned potential's quench.", "known_error": "It was about 4% under the measured density in 32 chalcogenide glasses and films.", "g_per_cm3": 5.06}, "thermal_conductivity": {"method": "Calculated by the harmonic theory of Allen and Feldman, in r²SCAN+rVV10 without spin, by our plane-wave PAW DFT code. That relaxed the cell's atoms again at its volume, to 0.003 eV/Å, and found its force constants by perturbation theory, at 300 eV and Γ. They were interpolated to 4×4×4 wavevectors. The long-ranged forces of the Born charges are left out in this cell, and the levels there are smeared by 0.05 eV. A mode's diffusivity sums its couplings to the others by the heat flux, and we gave that sum's delta function a Gaussian's standard deviation of 0.41 meV, which is four spacings of the lower half of the modes. The modes have Bose–Einstein statistics, and the structure is frozen at every temperature. Anharmonicity, the long free paths of sound waves, any electrons' heat and a film's interfaces are left out.", "known_error": "It usually reads low, and it failed its check on changes. For about 35 chalcogenide glasses and films at room temperature, it gave a median of about 0.75 of the measured value, and 0.6 to 1.15 for eight in ten. Most bulk selenides read about 0.7, as did Ge₂Sb₂Te₅, the best-measured film, while one laboratory's films and two Te-rich glasses mostly read high. It followed the changes among bulk Ge–Ga–Se glasses, but among like tellurides it did worse than assuming none. Other temperatures are unchecked, and many such glasses soften or crystallise below 600 K.", "at_300_k_w_per_m_k": 0.183, "along_x_y_and_z_at_300_k_w_per_m_k": [0.193, 0.164, 0.192], "by_temperature_w_per_m_k": {"100 K": 0.166, "150 K": 0.176, "200 K": 0.18, "250 K": 0.182, "300 K": 0.183, "400 K": 0.184, "500 K": 0.184, "600 K": 0.185}, "notes_on_the_results": {"cautions": ["Its response to a field was very uneven, or off by over 10% by the program's estimate, so it was run again without the field."]}}, "run_times": ["r²SCAN+rVV10 relaxation, perturbation theory with a field and Allen–Feldman sums in our DFT code (97 atoms): 1,232 s on 16 vCPUs (AMD EPYC).", "r²SCAN+rVV10 relaxation, perturbation theory and Allen–Feldman sums in our DFT code (97 atoms): 894 s on 16 vCPUs (AMD EPYC)."]}